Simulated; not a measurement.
{"material": "amorphous Al₂O₃", "defect": "I in place of O", "method": "These results are calculated by density functional theory, in the hybrid HSE06 unless a key names another functional. The film is modelled by 6 periodic cells, with no surface, which were chosen from 8 for a low energy and a wide gap. First the learned potential PET-MAD-S 1.6 quenched them from the melt at about 60 K/ps, with springs to keep hot anions from pairing. r²SCAN then aged each by keeping whichever of over 100 local disturbances lowered it, and r²SCAN+rVV10 relaxed it to zero stress. Plain r²SCAN then relaxed its atoms once more. Each site is a random O atom of a cell. The film only relaxes about the defect, and isn't melted or annealed with it, so an impurity that was there during growth may be bonded otherwise. Our plane-wave PAW DFT code relaxed each charge at fixed volume and spin, first in r²SCAN (500 eV) from distorted starts and from the neighbouring charges' structures, and then in HSE06 (450 eV) from the best of those, at the k-point (¼, ¼, ¼), with Γ too for the band edges. Spin–orbit coupling and zero-point motion are left out. Charged cells have Kumagai and Oba's correction, and vertical levels that of Gake et al., both in our own code, with the film's dielectric constants from perturbation theory in r²SCAN, at Γ in one to three of its cells.", "known_error": "In our tests, mostly on vacancies, H and main-group guests in oxides and nitrides, a site's thermodynamic level in HSE06 moved by 0.05 eV in VASP at the same structures (root mean square), by 0.2 in a cell four times as large, and by 0.2 with 60% more starts, which moved a mean of six sites by 0.1. Most hardly moved, and a few by 1 eV or more. Those starts moved HSE06's vertical levels by 0.4 eV, and formation energies in both HSE06 and r²SCAN by 0.2, apart from two sites in Si₃N₄. Where we compared them, HSE06's gaps of such cells lay from about 1.5 eV under measured ones (SiO₂ and AlN) to about 1 over (Nb₂O₅), so whether a level near an edge is in a real film's gap isn't settled.", "check_against_measurements": "In HSE06, eleven vertical levels in amorphous oxides were 0.9 eV from measured absorption, photoemission and detrapping energies (root mean square), which misses our bar of 0.6, though an absorption also has the attraction that these leave out. The error in a change was 1.2 eV, against 2.1 for predicting none. HSE06's thermodynamic levels in two silicate glasses failed against redox potentials in melts: under 80% of pairs were in order, and changes were worse than predicting none. A melt compensates each charge and these cells don't, and the errors follow the defect's charge, by about 1 eV for each unit.", "warnings": [], "definitions": "A level is the Fermi level at which two relaxed charges are equal in energy, whatever barrier lies between them. A vertical level keeps the atoms of its first charge, and has no attraction between electron and hole. Each method's edges are its own highest filled and lowest empty levels of the same cell with nothing added. They can be tail states, and they and the film's own traps can lie on the miscoordinated atoms that a fast quench leaves. U is the level at which a charge gains an electron less that at which it loses one. It is given only at sites where every carrier is on or beside the defect, so its mean needn't be the difference of the mean levels. A carrier counts as spread if under about half of it lies in a sphere of 15 atoms' volume. So small a cell can't hold a shallow, hydrogen-like state. A state with no unpaired electron is spin-restricted. Each method has its own state of each charge, which is the lowest that it found, except that one with a spread carrier has to be 0.7 eV lower to count, and one with a carrier trapped elsewhere 0.5 eV. Charges that weren't tried can be lower, as the film itself can trap further carriers. A bond is any contact within 0.45 Å of the covalent radii's sum that no third atom bridges at over 80°. Formation energies have the Fermi level at the method's own valence edge, and exchange atoms with solid I₂ and O₂ molecules. They leave out what the glass itself gained, where undoing the defect shows a gain.", "charges_tried": ["+1", "0", "−1"], "sites": 6, "levels": [{"charges": "+1/0", "above_valence_edge_in_hse06_ev": {"mean": 5.13, "standard_deviation": 0.25, "sites": 6}, "below_conduction_edge_in_hse06_ev": {"mean": 0.34, "standard_deviation": 0.27, "sites": 6}, "above_valence_edge_by_site_in_hse06_ev": [5.53, 4.95, 4.9, 4.93, 5.18, 5.26], "above_valence_edge_in_r2scan_ev": {"mean": 4.2, "standard_deviation": 0.27, "sites": 6}, "notes_on_hse06": ["At all 6 sites a carrier lies mainly on the film's atoms beyond the defect's first neighbours at charge 0, in a trap that the film has anyway or that the defect made."]}, {"charges": "0/−1", "above_valence_edge_in_hse06_ev": {"mean": 4.35, "standard_deviation": 0.68, "sites": 6}, "below_conduction_edge_in_hse06_ev": {"mean": 1.11, "standard_deviation": 0.67, "sites": 6}, "above_valence_edge_by_site_in_hse06_ev": [5.18, 3.65, 3.82, 4.62, 5.02, 3.81], "above_valence_edge_in_r2scan_ev": {"mean": 3.56, "standard_deviation": 0.67, "sites": 6}, "notes_on_hse06": ["At all 6 sites a carrier lies mainly on the film's atoms beyond the defect's first neighbours at charge 0 and −1, in a trap that the film has anyway or that the defect made."]}, {"charges": "+1/−1", "above_valence_edge_in_hse06_ev": {"mean": 4.74, "standard_deviation": 0.42, "sites": 6}, "below_conduction_edge_in_hse06_ev": {"mean": 0.72, "standard_deviation": 0.43, "sites": 6}, "above_valence_edge_by_site_in_hse06_ev": [5.36, 4.3, 4.36, 4.78, 5.1, 4.54], "above_valence_edge_in_r2scan_ev": {"mean": 3.88, "standard_deviation": 0.44, "sites": 6}, "notes_on_hse06": ["At all 6 sites a carrier lies mainly on the film's atoms beyond the defect's first neighbours at charge −1, in a trap that the film has anyway or that the defect made."]}], "states_in_hse06": [{"charge": "+1", "sites_where_it_is_the_lowest_of_the_charges_tried_somewhere_in_the_gap": 6, "sites_by_unpaired_electrons": {"0": 6}, "bonds_of_the_added_I": {"Al": {"mean_number": 3.0, "mean_length_angstrom": 2.71}}, "formation_energy_in_r2scan_ev": {"mean": 4.28, "standard_deviation": 1.26, "sites": 6}}, {"charge": "0", "sites_by_where_its_carriers_lie": {"some trapped elsewhere in the film": 6}, "sites_where_it_is_the_lowest_of_the_charges_tried_somewhere_in_the_gap": 0, "sites_by_unpaired_electrons": {"1": 6}, "sites_by_element_with_most_spin": {"Al": 6}, "spin_on_the_added_I_where_the_state_has_unpaired_electrons": {"mean": 0.0, "standard_deviation": 0.0, "sites": 6}, "bonds_of_the_added_I": {"Al": {"mean_number": 3.0, "mean_length_angstrom": 2.75}}, "formation_energy_in_r2scan_ev": {"mean": 8.49, "standard_deviation": 1.2, "sites": 6}}, {"charge": "−1", "sites_by_where_its_carriers_lie": {"some trapped elsewhere in the film": 6}, "sites_where_it_is_the_lowest_of_the_charges_tried_somewhere_in_the_gap": 6, "sites_by_unpaired_electrons": {"0": 6}, "bonds_of_the_added_I": {"Al": {"mean_number": 3.3, "mean_length_angstrom": 2.76}}, "formation_energy_in_r2scan_ev": {"mean": 12.05, "standard_deviation": 1.33, "sites": 6}}], "film": {"cells": 6, "atoms_in_a_cell": {"Al": 44, "O": 66}, "atoms_of_all_its_cells_by_number_of_bonds_in_r2scan": {"Al": {"4": 123, "5": 122, "6": 19}, "O": {"2": 13, "3": 342, "4": 41}}, "density_in_r2scan_rvv10_g_per_cm3": 3.18, "static_dielectric_constant_in_r2scan": 7.95, "electronic_dielectric_constant_in_r2scan": 2.79, "gap_in_hse06_ev": 5.46, "gap_in_r2scan_ev": 4.36, "cells_found_to_trap_one_hole_stably_with_nothing_added_in_hse06": "6 of 6", "level_of_that_hole_above_valence_edge_in_hse06_ev": {"mean": 0.62, "standard_deviation": 0.25, "sites": 6}, "cells_found_to_trap_one_electron_stably_with_nothing_added_in_hse06": "0 of 6"}, "run_times": ["a batch of r²SCAN relaxations in our DFT code, 92 runs (110 atoms): 11 to 594 s each on 16 vCPUs (AMD EPYC, Intel Xeon).", "a batch of r²SCAN single points in our DFT code, 6 runs (110 atoms): 9 to 12 s each on 16 vCPUs (AMD EPYC).", "a batch of HSE06 relaxations in our DFT code, 34 runs (2 to 110 atoms): 22 to 1,050 s each on 16 vCPUs (AMD EPYC).", "a batch of HSE06 single points in our DFT code, 6 runs (110 atoms): 19 to 27 s each on 16 vCPUs (AMD EPYC)."]}